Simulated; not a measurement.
{"formula": "Mn2Ti3S8", "space_group": "C2/m", "property": "band gap and magnetic moments under pressure", "method": {"name": "r²SCAN, from cells of slightly less and more volume with the shape and atoms relaxed, at 0 K", "program": "dft", "known_error": "In our tests of r²SCAN on nine mostly stiff crystals without moments, the gap's dE/d ln V was on average 1.0 eV from the measured one and its dE/dP 7 meV per GPa, though a soft crystal's error per GPa can be many times that, and those tests say nothing of a magnet's slopes."}, "notes": ["The remaining notes are on the crystal's structure and ground state.", "r²SCAN can choose the wrong magnetic order, or give one to a crystal that really has none."], "caution": "Some of these results are doubtful; see the notes after them.", "values": {"gap_slope_with_pressure_meV_per_GPa": -5.8, "gap_slope_with_log_volume_eV": 0.29, "least_direct_gap_slope_with_log_volume_eV": 0.61, "log_moment_slope_with_log_volume": 0.28, "hydrostatic_bulk_modulus_GPa": 50.2}, "structure": {"cell": {"a": 11.615, "b": 7.004, "c": 6.104, "beta": 93.97}, "sites": [["Mn", "4i", 0.2757, 0, 0.9514], ["Ti", "2a", 0, 0, 0], ["Ti", "4h", 0, 0.2544, 0.5], ["S", "4i", 0.117, 0, 0.3425], ["S", "4i", 0.3835, 0, 0.631], ["S", "8j", 0.1235, 0.2396, 0.8445]], "relaxed_in": "r²SCAN", "starting_structure": "a calculated one from the Alexandria database"}, "ground_state": {"method": "r²SCAN", "program": "dft", "energy_above_hull_meV_per_atom": 39, "band_gap_eV": 0.12, "magnetic_order": "antiferromagnetic"}, "notes_on_the_results": {"notes": ["With 1% less and more volume (steps of 0.01 in ln V), and the shape and atoms relaxed, in the same magnetic order, the pressure changes by +0.51 and −0.50 GPa, which is a bulk modulus of 50.2 GPa. Each 1% of volume changes a by 0.57%, b by 0.13% and c by 0.36%, and the angles too.", "The r²SCAN gap changes by −2 meV when squeezed and by +3 meV when stretched, so dE/d ln V is 0.29 eV and dE/dP is −5.8 meV per GPa.", "The least direct gap changes by −6 meV when squeezed and by +6 meV when stretched, so its dE/d ln V is 0.61 eV and its dE/dP is −12.2 meV per GPa.", "The integral of the spin density's size, which is 0.73 μB per atom, changes by −0.29% when squeezed and by +0.28% when stretched, so d ln m/d ln V is 0.28.", "A slope of under 1 eV in the volume is within the method's error, so even its sign is unsure.", "The remaining notes are on the crystal's structure and ground state.", "Calculated moments can open a gap as narrow as this crystal's in one that is really a metal, as r²SCAN's do in TaSe₂, though a real gap may also be wider."]}, "run_times": {"this_property": ["r²SCAN relaxation in a fixed cell, 9 runs (26 atoms, 80 k-points, spin-polarised): from 28 s (2 steps) to 2.0 min (5 steps) on 16 vCPUs, summing to 9.2 min.", "r²SCAN single point with band energies, 3 runs (26 atoms, 80 k-points, spin-polarised): from 48 s (bands at 96 k-points) to 77 s (bands at 111 k-points) on 16 vCPUs (AMD EPYC), summing to 3.3 min.", "Together these used 3.4 vCPU-hours."]}}